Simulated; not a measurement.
{"formula": "RaMnO2", "space_group": "P3_121", "property": "magnetic ordering temperature, exchange couplings and magnons", "method": {"name": "r²SCAN linear response, with a classical Monte Carlo", "program": "The DFT code and UppASD 6.0.2", "known_error": "On insulators it came within a fifth of the measured ordering temperature for 10 of 16 in our first test, but within a quarter for only 3 of 11 in a second, where it gave 0.5 to 5 times the measured one."}, "notes": ["The spins are turned slightly, with all the electrons free to relax, and the energy is mapped on E = −Σ J e·e over pairs of unit vectors, so a positive J favours parallel spins.", "The magnons are from linear spin-wave theory without anisotropy.", "The response is on a k-mesh of 50 points, with 252 empty bands and a smearing of 0.05 eV.", "The response leaves out the U with which the crystal was relaxed.", "The Curie–Weiss temperature is much rougher than an ordering temperature, and can have the wrong sign where couplings compete.", "A coupling's neighbours are the number of such pairs that an atom of its first site has, on average.", "With the same couplings, quantum spins S would have mean-field and Curie–Weiss temperatures (S + 1)/S times as large as these classical ones.", "For Cr, Mn, Fe and Ni, r²SCAN's couplings are about 1.1 to 1.7 times too strong (judging by Alaei et al., arXiv:2504.15764). Classical spins order too low, which partly hides that in the temperature.", "The values leave out spin–orbit coupling.", "The remaining notes are on the crystal's structure and ground state.", "Nearly all the compounds of Ra from which the hull is built are copies of like elements' compounds, so a missing competing phase is likelier than usual.", "In our tests on oxides of divalent Mn or Ni, the gap in r²SCAN with a U was mostly too narrow, by up to 1.8 eV.", "r²SCAN+U can choose the wrong magnetic order, or give one to a crystal that really has none."], "values": {"neel_temperature_K": 307, "mean_field_temperature_K": 470, "curie_weiss_temperature_K": -501, "model_keeps_the_order": true, "magnon_bandwidth_meV": 52, "fastest_magnon_speed_km_per_s": 18, "mean_spins_with_what_they_induce_μB": {"Mn": 4.82}, "chief_couplings": [{"pair": "Mn–Mn", "distance_Å": 3.96, "neighbours": 4, "spins": "opposed", "J_meV": -29.2}, {"pair": "Mn–Mn", "distance_Å": 4.8, "neighbours": 2, "spins": "opposed", "J_meV": -3.9}, {"pair": "Mn–Mn", "distance_Å": 6.03, "neighbours": 2, "spins": "parallel", "J_meV": -1.4}, {"pair": "Mn–Mn", "distance_Å": 6.03, "neighbours": 4, "spins": "parallel", "J_meV": 0.1}]}, "structure": {"cell": {"a": 6.028, "c": 7.037}, "sites": [["Ra", "3a", 0.3451, 0, "1/3"], ["Mn", "3b", 0.4015, 0, "5/6"], ["O", "6c", 0.1335, 0.6926, 0.9664]], "relaxed_in": "r²SCAN+U (U = 1.7 eV on Mn)", "starting_structure": "a guess, made by putting other elements into another crystal's structure, with its cell estimated from like compounds, by learned potentials and a fit to DFT's volumes"}, "ground_state": {"method": "r²SCAN+U", "program": "dft", "energy_above_hull_meV_per_atom": 0, "magnetic_order": "antiferromagnetic"}, "notes_on_the_results": {"notes": ["In this calculation it is an insulator.", "All of one atom's couplings add up to: Mn +122 meV. In such a sum each counts as positive where it favours this order. The model fades them out between 7 and 14 Å, and each sum is of the faded ones, though the chief couplings are given whole. In the model, parallel spins lie 126 meV per spin above this order, with the structure held.", "In the model this order is stable against every small turn, so no spiral, canting or other order lies lower."]}, "run_times": {"this_property": ["r²SCAN single point (24 atoms, 50 k-points, spin-polarised, light settings): 70 s on 4 vCPUs (Intel Xeon).", "r²SCAN single point with exchange couplings (24 atoms, 50 k-points, spin-polarised): 7.1 min on 16 vCPUs (Intel Xeon).", "UppASD, classical Heisenberg Monte Carlo temperature scan with the model's ground state and spin waves (6 spins and 504 couplings per cell, supercells of some thousands of spins): 17 s on 16 vCPUs (AMD EPYC).", "Together these used 2.1 vCPU-hours."]}}